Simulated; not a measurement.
{"formula": "Ba2ZnTeS5", "space_group": "Cmc2_1", "property": "orbital make-up of the electronic states", "method": {"name": "r²SCAN+rVV10, with Löwdin's projections of the states", "program": "our DFT code", "known_error": "In our tests on 61 crystals, our DFT code and VASP agreed within 0.05 eV on a centre and 1 point on a share nine times in ten, but another choice of orbitals often changes a share by 10 to 60% of itself, and typically moves a centre by 0.1 eV, or by 0.3 for an early metal's d and 0.7 for a metal's p."}, "notes": ["Our DFT code projects the states on free atoms' orbitals, made orthogonal by Löwdin's method, and our own script averages over energy, so counts and shares are approximate.", "A shell's centre is the mean energy of the middle 80% of its filled states, over all its element's atoms, and its marks are the means around their 10% and 90% points. Its count includes its share of the bonds, so a formally empty shell has one too.", "In our tests against measurement (in arXiv:1505.05245 and arXiv:2007.11150), r²SCAN put the d states of Zn and Cd 1.6 to 3.2 eV too high.", "Energies are from the valence-band top, and states are counted down to −17 eV. A shell may have gaps between its marks, so its centre is a mean and needn't be a level. Weight in a distant band can pull a mark far out, and the centre too.", "The shares of the highest filled and the lowest empty state are means over any states that are degenerate with them. Those within 0.3 eV can differ, since a flatter band nearby can outweigh that state.", "The rest of the states lies in shells that aren't named, such as most elements' outer s, or in no orbital, as between the atoms. Most metals' empty p shells aren't projected on, so their neighbours' counts and shares take in part of that weight.", "The empty d shell of Ba is projected on for the shares, and not for the counts.", "The d shell of Ba is wide enough to take in part of the neighbours' states, so its weight in the filled states can be too high.", "These states are calculated without spin–orbit coupling, which would split Ba 5p and Te 5p.", "The remaining notes are on the crystal's structure and ground state.", "Without spin–orbit coupling, a narrow gap in r²SCAN+rVV10 of a compound of Sb, Te, Hg or Tl can be too wide as well as too narrow."], "structure": {"cell": {"a": 4.059, "b": 18.083, "c": 12.523}, "sites": [["Ba", "4a", 0, 0.1044, 0], ["Ba", "4a", 0, 0.1252, 0.385], ["Zn", "4a", 0, 0.4439, 0.2368], ["Te", "4a", 0, 0.2152, 0.6723], ["S", "4a", 0, 0.0553, 0.6419], ["S", "4a", 0, 0.2785, 0.0307], ["S", "4a", 0, 0.3057, 0.3146], ["S", "4a", 0, 0.3509, 0.6901], ["S", "4a", 0, 0.5002, 0.3986]], "relaxed_in": "r²SCAN+rVV10", "starting_structure": "a calculated one from the Alexandria database"}, "values": {"filled_shells": {"Ba 5p": {"electrons_per_atom": 6.0, "centre_eV": -11.98, "lower_mark_eV": -12.9, "upper_mark_eV": -10.9}, "Zn 3d": {"electrons_per_atom": 10.0, "centre_eV": -5.89, "lower_mark_eV": -6.1, "upper_mark_eV": -5.4}, "Te 5s": {"electrons_per_atom": 1.9, "centre_eV": -11.24, "lower_mark_eV": -14.7, "upper_mark_eV": -2.3}, "Te 5p": {"electrons_per_atom": 3.0, "centre_eV": null, "lower_mark_eV": null, "upper_mark_eV": -3.3}, "S 3p": {"electrons_per_atom": 5.1, "centre_eV": -1.91, "lower_mark_eV": -4.8, "upper_mark_eV": -0.5}}, "shares_within_0.3_eV_of_the_valence_band_top_percent": {"S 3p": 84, "Te 5s": 7, "Ba 5d": 4, "Zn 3d": 2, "Te 5p": 1, "the rest": 3}, "shares_within_0.3_eV_of_the_conduction_band_bottom_percent": {"Te 5p": 46, "S 3p": 34, "Ba 5d": 6, "the rest": 13}, "shares_of_the_highest_filled_state_percent": {"S 3p": 80, "Te 5s": 14, "Ba 5d": 2, "Te 5p": 1, "the rest": 2}, "shares_of_the_lowest_empty_state_percent": {"Te 5p": 48, "S 3p": 31, "Ba 5d": 7, "the rest": 14}}, "ground_state": {"method": "r²SCAN+rVV10", "program": "our DFT code", "energy_above_hull_meV_per_atom": 54, "magnetic_order": "none"}, "notes_on_the_results": {"notes": ["Part of Te 5p lies far down, among the s bands, which pull its lower mark down to −12.1 eV, and can pull its centre too, which comes out at −5.24 eV, so neither is given as a value.", "The highest energy at which Ba 5p holds most of the states is −11.13 eV, and the next band begins 0.20 eV above that."]}, "run_times": {"this_property": ["Our DFT code, r²SCAN+rVV10 single point with density of states, 2 runs (18 atoms, 192 k-points, 980-point k-mesh for the density of states): 2.1 to 2.4 min each on 16 vCPUs (AMD EPYC).", "Of these, the runs added for the analysis of the shells (methods run: r²SCAN+rVV10) used 34 vCPU-minutes.", "Of these, the runs added for the analysis of the band edges (methods run: r²SCAN+rVV10) used 38 vCPU-minutes.", "A calculation may also rest on runs that weren't added for it."]}}